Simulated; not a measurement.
{"formula": "RbLiFe2Br8", "space_group": "C2/m", "property": "electric field gradients and quadrupole couplings", "method": {"name": "r²SCAN+U+rVV10 (U = 2.5 eV on Fe)", "program": "dft", "known_error": "In our tests on 74 crystals, none a known magnet or with a U, 83 quadrupole couplings lay typically 10% from the measured ones, but small ones can be far off, and in four salts with nearly degenerate d orbitals Fe's Mössbauer splittings were mostly 1.6 to 3 times too large."}, "notes": ["The gradients are for atoms at rest. Vzz is the tensor's principal value of largest size. A coupling is the size of eQVzz/h, for the isotope's tabulated quadrupole moment Q (Stone, IAEA, INDC(NDS)-0833, 2021). A site's number counts its element's sites in the structure's order.", "The gradients are those of the magnetic state, whose order, uneven filling of the orbitals or slight distortion can give a site a gradient or an asymmetry that the structure's symmetry forbids. Where it makes a site's atoms differ, the largest is given. An NQR line leaves out the hyperfine field of that order, which would split it.", "The remaining notes are on the crystal's structure and ground state.", "In our tests on five chlorides and bromides, the gap in r²SCAN with a U was up to 1.5 eV too narrow.", "r²SCAN+U+rVV10 can choose the wrong magnetic order, or give one to a crystal that really has none."], "caution": "Some of these results are doubtful; see the notes after them.", "values": {"sites": {"Rb": {"Vzz_1e21_V_per_m2": -3.72, "asymmetry": 0.7, "isotope": "87Rb", "quadrupole_coupling_size_MHz": 12.0, "highest_NQR_line_MHz": 6.47}, "Li": {"Vzz_1e21_V_per_m2": 0.032, "asymmetry": 0.81, "isotope": "7Li", "quadrupole_coupling_size_MHz": 0.031, "highest_NQR_line_MHz": 0.017}, "Fe": {"Vzz_1e21_V_per_m2": -1.56, "asymmetry": 0.2}, "Br1": {"Vzz_1e21_V_per_m2": 22.5, "asymmetry": 0.27, "Vzz_axis": "towards a neighbouring Fe", "isotope": "79Br", "quadrupole_coupling_size_MHz": 168, "highest_NQR_line_MHz": 84.9}, "Br2": {"Vzz_1e21_V_per_m2": 21.8, "asymmetry": 0.08, "Vzz_axis": "towards a neighbouring Fe", "isotope": "79Br", "quadrupole_coupling_size_MHz": 163, "highest_NQR_line_MHz": 81.4}, "Br3": {"Vzz_1e21_V_per_m2": 22.4, "asymmetry": 0.12, "Vzz_axis": "towards a neighbouring Fe", "isotope": "79Br", "quadrupole_coupling_size_MHz": 167, "highest_NQR_line_MHz": 83.7}}}, "structure": {"cell": {"a": 10.771, "b": 7.572, "c": 9.639, "beta": 99.9}, "sites": [["Rb", "2a", 0, 0, 0], ["Li", "2c", 0, 0, 0.5], ["Fe", "4i", 0.3974, 0, 0.7121], ["Br", "4i", 0.2481, 0, 0.5054], ["Br", "4i", 0.3174, 0, 0.924], ["Br", "8j", 0.0306, 0.2506, 0.7108]], "relaxed_in": "r²SCAN+U+rVV10 (U = 2.5 eV on Fe)", "starting_structure": "a calculated one from the Alexandria database"}, "ground_state": {"method": "r²SCAN+U+rVV10", "program": "dft", "energy_above_hull_meV_per_atom": 35, "magnetic_order": "antiferromagnetic"}, "notes_on_the_results": {"notes": ["By Löwdin's projections, Br1's p orbital along the axis of Vzz holds 1.72 electrons, and the two across it 1.90 each on average; Br2's p orbital along the axis of Vzz holds 1.72 electrons, and the two across it 1.91 each on average; Br3's p orbital along the axis of Vzz holds 1.73 electrons, and the two across it 1.91 each on average. These counts move charge from anions to cations, so they compare only between sites with like neighbours, and to about 0.03 electron. In our tests an imbalance of under 0.2 electron followed the gradient poorly.", "Where the asymmetry is near 1, Vzz's sign and axis say little."]}, "run_times": {"this_property": ["r²SCAN+U+rVV10 single point with electric field gradients (24 atoms, 54 k-points, spin-polarised): 73 s on 16 vCPUs (Intel Xeon).", "r²SCAN+U+rVV10 single point (24 atoms, 54 k-points, spin-polarised): 71 s on 16 vCPUs (Intel Xeon).", "Together these used 38 vCPU-minutes."]}}